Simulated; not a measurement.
{"material": "amorphous Ti₈₀Nb₁₂Pb₈ oxide", "nominal_atomic_percent": {"Nb": 4.03, "O": 66.44, "Pb": 2.68, "Ti": 26.85}, "how_its_cells_were_made": "The learned potential PET-MAD-S 1.6 cooled 6 melts of about 100 atoms (starting temperature 2800 to 3100 K) at 61 to 68 K/ps, with its pressure corrected to DFT's, to 45% of their starting temperature, and then to 300 K in a few ps. VASP, in r²SCAN+rVV10 without spin, then relaxed each glass's atoms and volume at 0 K. Springs kept the hot anions from pairing. So fast a quench leaves more disorder than a real glass has, and the composition may really crystallise or unmix.", "cells": 6, "density": {"method": "The volume that VASP's r²SCAN+rVV10 gave after the learned potential's quench.", "known_error": "It was 4% from the measured density (root mean square) in 45 oxide glasses and dense films.", "g_per_cm3": 4.52}, "thermal_conductivity": {"method": "Calculated by the harmonic theory of Allen and Feldman, in r²SCAN+rVV10 without spin, by our plane-wave PAW DFT code. That relaxed each cell's atoms again at its volume, to 0.003 eV/Å, and found its force constants by perturbation theory, at 500 eV and Γ. They were interpolated to 4×4×4 wavevectors, with the long-ranged forces of the Born charges. A mode's diffusivity sums its couplings to the others by the heat flux, and we gave that sum's delta function a Gaussian's standard deviation of 1.2 meV, which is four spacings of the lower half of the modes. The modes have Bose–Einstein statistics, and the structure is frozen at every temperature. Anharmonicity, the long free paths of sound waves, any electrons' heat and a film's interfaces are left out.", "known_error": "It usually reads low, and it failed its check on films. For about 55 bulk oxide glasses at room temperature, it gave a median 0.8 of the measured value, and 0.65 to 1.1 for eight in ten. About a quarter of those were measured as diffusivities, which we multiplied by our own heat capacities. For 19 oxide and nitride films the median was 0.8 too, but that range was 0.5 to 1.6, and it predicted the changes between one laboratory's films no better than assuming none. In–Zn and In–Ga–Zn oxides read 0.45 to 0.75, and no oxide of Hf or Zr could be checked. Other temperatures are nearly unchecked, and the cold values can be much lower still, as Si₃N₄'s was at 100 K.", "numerical_tests": "In tests on three to fourteen oxide cells each, other k-points, a higher cutoff or HSE06 moved the value at 300 K by under 2%. Twice the atoms moved Al₂O₃'s by 2%, and SiO₂'s by −1 ± 8%. VASP's force constants, with our own sum, agreed within 3% in two cells.", "cautions": ["Some of these results are doubtful; see the notes after them."], "at_300_k_w_per_m_k": 1.02, "its_standard_error_over_the_cells": 0.02, "by_cell_at_300_k_w_per_m_k": {"1": 0.985, "2": 1.03, "3": 0.995, "4": 1.01, "5": 0.989, "6": 1.14}, "thermal_diffusivity_at_300_k_mm2_per_s": 0.403, "by_temperature_w_per_m_k": {"100 K": 0.454, "150 K": 0.671, "200 K": 0.829, "250 K": 0.942, "300 K": 1.02, "400 K": 1.13, "500 K": 1.18, "600 K": 1.22}, "notes_on_the_results": {"cautions": ["In cell 3, some interpolated modes away from Γ are imaginary, and are left out."]}}, "minimum_thermal_conductivity": {"method": "Cahill and Pohl's formula, for comparison, with the speeds of sound from Voigt's averages of VASP's r²SCAN+rVV10 elastic constants. For those a learned potential proposed how the ions follow a strain.", "known_error": "For about 75 oxides and nitrides, the value at 300 K was a median 1.0 times the measured one, and 0.7 to 1.6 for eight in ten. Such cells' Young's moduli average about a fifth under the measured ones, so the speeds are probably a tenth low.", "longitudinal_and_transverse_speeds_km_per_s": [5.58, 2.98], "at_300_k_w_per_m_k": 1.1, "at_high_temperature_w_per_m_k": 1.2}, "thermodynamics": {"method": "Our harmonic sums over the same r²SCAN+rVV10 modes of our DFT code, at constant volume.", "known_error": "They weren't checked against measurements. They leave out anharmonicity, expansion, the glass transition and the configurational entropy.", "heat_capacity_j_per_g_k": {"100 K": 0.211, "150 K": 0.335, "200 K": 0.433, "250 K": 0.507, "300 K": 0.561, "400 K": 0.632, "500 K": 0.672, "600 K": 0.697}, "vibrational_entropy_at_300_k_j_per_k_and_mole_of_atoms": 18.2, "zero_point_energy_mev_per_atom": 72.4}, "vibrations": {"method": "Our sums over the same harmonic r²SCAN+rVV10 modes and Allen–Feldman diffusivities of our DFT code, with the cells pooled. A participation ratio is 1 where all atoms share a mode's energy equally.", "known_error": "They weren't checked against measurements. In four cells of various glasses, VASP's wavenumbers agreed within about 5 cm⁻¹ (root mean square). So small a cell describes the lowest band poorly, and overstates a localised mode's participation ratio.", "columns": ["per cent of the modes", "their mean diffusivity in mm²/s", "per cent of the conductivity at 300 K", "their mean participation ratio at Γ", "per cent of the infrared intensity at Γ, by the Born charges of every cell"], "by_wavenumber_per_cm": {"0 to 50": [1.6, 0.681, 3.7, 0.03, 0.1], "50 to 100": [5.3, 0.507, 8.9, 0.19, 0.9], "100 to 150": [7.2, 0.52, 12.2, 0.41, 1.8], "150 to 200": [8.4, 0.478, 12.8, 0.45, 3.6], "200 to 250": [9.0, 0.435, 12.0, 0.46, 6.6], "250 to 300": [8.7, 0.42, 10.7, 0.46, 9.1], "300 to 350": [8.2, 0.397, 9.0, 0.46, 9.8], "350 to 400": [7.4, 0.36, 6.9, 0.44, 9.6], "400 to 450": [7.3, 0.33, 5.8, 0.43, 11.6], "450 to 500": [7.1, 0.318, 5.0, 0.4, 10.8], "500 to 550": [6.0, 0.293, 3.6, 0.38, 9.2], "550 to 600": [5.6, 0.28, 2.9, 0.36, 8.3], "600 to 650": [5.0, 0.261, 2.2, 0.32, 7.3], "650 to 700": [2.7, 0.227, 0.9, 0.27, 4.0], "700 to 750": [2.3, 0.262, 0.8, 0.28, 1.7], "750 to 800": [2.9, 0.309, 1.1, 0.28, 1.7], "800 to 850": [2.5, 0.314, 0.8, 0.22, 1.8], "850 to 900": [1.7, 0.296, 0.5, 0.15, 1.3], "900 to 950": [1.1, 0.184, 0.2, 0.09, 0.9]}}, "dielectric_response": {"method": "Perturbation theory in r²SCAN+rVV10 by our DFT code, on a shifted 2×2×2 mesh, with the ions' part from the harmonic modes at Γ. One soft mode can dominate that part in a cell, so these are medians over every cell.", "known_error": "These weren't themselves checked against measurements. In 356 oxide cells both constants were a median 2% above those of a method in VASP, whose static constant erred by about 25% against measured oxides. That one was 1.6 to 1.8 times too high for five of nine films with much La or Zr, and only 0.4 to 0.6 of the four highest measured constants, those of Nb₂O₅, SrTa₂O₆, LaLuO₃ and a bismuth borate.", "electronic_dielectric_constant": 5.45, "static_dielectric_constant": 32.1, "mean_born_charges_e": {"Nb": 6.46, "O": -2.67, "Pb": 3.5, "Ti": 5.3}}, "run_times": ["r²SCAN+rVV10 relaxation, perturbation theory with a field and Allen–Feldman sums in our DFT code, 6 runs (99 to 101 atoms): 515 to 644 s each on 16 vCPUs (AMD EPYC)."]}